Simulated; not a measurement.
{"formula": "MnPt6Sn", "space_group": "P4/mmm", "property": "magnetic ground state among collinear orders", "method": {"name": "r²SCAN", "program": "dft", "known_error": "On metals of V to Ni other than oxides and halides in our tests, it told rightly whether a magnet has a net moment or is an antiferromagnet in 82 of 96, made strong magnets' net moments 14% too large on average, and gave moments to 13 of 22 that have no magnetic order. Its competing phases and elements may have used any of our builds. Put on one zero, their energies agreed within 0.13 meV per atom in nine of ten, but about one magnetic run in fifty ended in another state."}, "notes": ["The moments are spins alone, and a site's is that within a sphere whose radius is about 0.4 of its atom's shortest bond.", "A label such as Pt1 counts that element's sites, in the structure's order.", "The values with spin–orbit coupling rest on a further run, with no atom moved and the spins started along c. All the others leave it out.", "The polarisation is averaged over about 0.1 eV.", "Moments that are too large can reverse the polarisation's sign, as they do in iron.", "In our tests r²SCAN made most magnetic metals' net moments too large, a few by over half. A weak moment can be several times too large, and even a large one may not be real."], "caution": "Some of these results are doubtful; see the notes after them.", "structure": {"cell": {"a": 3.968, "c": 7.953}, "sites": [["Mn", "1a", 0, 0, 0], ["Pt", "1c", 0.5, 0.5, 0], ["Pt", "1d", 0.5, 0.5, 0.5], ["Pt", "4i", 0, 0.5, 0.242], ["Sn", "1b", 0, 0, 0.5]], "relaxed_in": "r²SCAN", "starting_structure": "a calculated one from the Alexandria database"}, "values": {"magnetic_order": "ferromagnetic", "kind_of_order_is_decided_in_this_method": true, "net_moment_μB_per_formula_unit": 5.04, "magnetisation_T": 0.47, "site_moments_μB": {"Mn": 4.14, "Pt1": 0.21, "Pt2": 0.1, "Pt3": 0.17}, "spin_polarisation_at_fermi_level_percent": 9, "with_spin_orbit": {"sizes_of_spin_moments_μB": {"Mn": 4.13, "Pt": {"from": 0.1, "to": 0.21}}, "net_spin_moment_μB_per_formula_unit": 4.99}, "without_it_on_the_same_k_points": {"sizes_of_spin_moments_μB": {"Mn": 4.14, "Pt": {"from": 0.13, "to": 0.27}}, "net_spin_moment_μB_per_formula_unit": 5.28}, "list_of_orders": [{"order": "parallel spins", "energy_meV_per_magnetic_atom": 0}, {"order": "spins opposed in none of the Mn–Mn pairs at 3.97 Å and all at 7.95 Å", "energy_meV_per_magnetic_atom": 12.8}, {"order": "spins opposed in half of the Mn–Mn pairs at 3.97 Å and all at 7.95 Å", "energy_meV_per_magnetic_atom": 25}, {"order": "spins opposed in half of the Mn–Mn pairs at 3.97 Å and none at 7.95 Å", "energy_meV_per_magnetic_atom": 35}, {"order": "spins opposed in all of the Mn–Mn pairs at 3.97 Å and all at 7.95 Å", "energy_meV_per_magnetic_atom": 44}]}, "ground_state": {"method": "r²SCAN", "program": "dft", "energy_above_hull_meV_per_atom": 12}, "notes_on_the_results": {"notes": ["By their coarse meshes of k-points, the list's energies can be several meV off.", "This is the lowest state found from seven collinear starts. The list's distances and energies, per Mn, are from rougher runs with fewer k-points, on the structure relaxed from parallel spins. With the two compared states relaxed and with the full k-points, the best other state lies 14.7 meV per Mn higher. The list leaves out further states, from +43 up."]}}